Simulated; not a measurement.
{"formula": "La2Si2O7", "space_group": "C2/m", "property": "point defect", "of": {"defect": "La vacancy"}, "method": {"name": "r²SCAN supercell at one k-point, searched from several starting structures in PBEsol, corrected for its size, and set against HSE06's band edges", "program": "VASP 6.6.1, with our DFT code for the band edges and the permittivity, and pydefect 0.10.1 for the correction"}, "notes": ["Charges from +3 to −3 were calculated, in a supercell of 66 atoms whose images lie 9.5 Å apart. There, at one mean-value k-point, away from Γ, VASP relaxed 29 defect structures with PBEsol, and then, with r²SCAN, the best at each charge that the defect held. A relaxation stops, often at its first step in the second functional, once it is predicted to gain under 4 meV more in the first or 8 meV in the second, and that gain is counted. One that runs out of steps may have up to 50 meV left. The size correction (after Kumagai and Oba) uses a static permittivity of 9.8 to 11.5 by axis.", "Only the nearest neighbours are listed, so longer bonds may be left out.", "The remaining notes are on the crystal's structure and ground state.", "The gap in r²SCAN is typically 20 to 30% too narrow, by our tests."], "caution": "Some of these results are doubtful; see the notes after them.", "values": {"stable_charges": null, "transition_levels": null, "formation_energy_with_fermi_level_at_valence_band_top_eV": null, "formation_energy_with_fermi_level_in_mid_gap_eV": null}, "structure": {"cell": {"a": 7.269, "b": 9.497, "c": 4.771, "beta": 100.81}, "sites": [["La", "4g", 0, 0.3029, 0], ["Si", "4i", 0.2116, 0, 0.4194], ["O", "2c", 0, 0, 0.5], ["O", "4i", 0.3647, 0, 0.7146], ["O", "8j", 0.2344, 0.1415, 0.2347]], "relaxed_in": "r²SCAN", "starting_structure": "a calculated one from the Alexandria database"}, "ground_state": {"method": "r²SCAN", "program": "our DFT code", "energy_above_hull_meV_per_atom": 62, "magnetic_order": "none"}, "notes_on_the_results": {"notes": ["The band edges are HSE06's, by our DFT code, 6.2 eV apart. Aligned by the mean electrostatic potential, HSE06's valence-band top lies 0.76 eV below r²SCAN's, and its conduction-band bottom 0.37 eV above r²SCAN's, whose gap is 5.09 eV with the supercell's settings. Unless it is said below, a deep level stays put while those edges move, so its depth changes by that edge's shift.", "The defect's levels aren't settled, since at a charge of +1, −1 and −3 the whole cell rearranged. Started from the same rearrangement, the perfect supercell gains nothing that matters in PBEsol, so the rearrangement is the defect's own, and reaches too far for this cell.", "The study goes on without counting those runs of the defect, so none of the numbers below is settled. That leaves no calculated state at a charge of −3, though one there may be stable. It may lie far lower, so any formation energy below may be far too high, and any charge beyond those that were calculated is a guess. As the Fermi level rises through the gap, the defect's charge goes from +2 to 0, then −1. (+2/0) lies 0.79 eV above the valence-band top and 5.43 eV below the conduction-band bottom. It takes more than one electron at once (negative U), and there the charge +1 lies 0.16 eV higher. (0/−1) lies 1.29 eV above the valence-band top and 4.93 eV below the conduction-band bottom.", "At a charge of −1, one O atom nearby moves 1.1 Å, and then has 1 O at 1.51 Å and 1 Si at 1.80 Å, while 4 other O atoms move 0.6 to 0.8 Å. At a charge of 0, with one unpaired electron and 70% of the atoms' spin on one O, one O atom nearby moves 1.1 Å, and then has 1 O at 1.49 Å and 1 Si at 1.78 Å, while 4 other O atoms move 0.6 to 0.7 Å. At a charge of +2, with one unpaired electron and 90% of the atoms' spin on two O, one O atom nearby moves 3.2 Å, into the empty site, and then has 2 O at 1.47 to 1.49 Å.", "Formation energy, not settled: 5.31 eV with the Fermi level in mid-gap (5.54 eV at the valence-band top and 2.19 eV at the conduction-band bottom), under the conditions of growth that favour the defect most, with a chemical potential, counted from the element at 0 K, of −8.23 eV for La, in equilibrium with O₂ gas at 1000 K and 1 bar, solid SiO₂ from the Materials Project and solid La₂SiO₅ from the Materials Project. Under the conditions that favour it least, it costs 5.15 eV more. These energies put the crystal 16 meV per atom above its competing phases of other formulas, which is within the functional's error, so it is taken as level with them, which narrows the chemical potentials' range or fixes them.", "At a charge of 0 the defect can capture an electron from the conduction-band bottom, which frees 4.93 eV. Its luminescence isn't settled, since its levels aren't, so these numbers are only for information. The atoms then move, by 3.8 amu^½ Å in mass-weighted distance, and give 1.47 eV to phonons, so the emission peaks at 3.47 eV. Of that relaxation, 0.40 eV is the correction for the cell's size, mostly for the ions' polarisation beyond it. The motion and its forces are only those within the cell. By the forces that set off that motion, the phonons' mean energy is 67 meV, and so the Huang–Rhys factor is 22. That makes the band 0.74 eV wide at half its height in the cold, and 0.80 eV at 300 K. The two states' parabolas cross 2.0 eV up, which is the classical barrier to capture without light. Any error in HSE06's gap passes into these energies.", "At a charge of +3, +1, 0, −1 and −3 at least one starting structure didn't settle, or rearranged the whole cell, and is left out. At a charge of −1 or above, the vacancy's holes can bond the anions around it in many ways. So further starting structures brought those anions together, or moved one towards the empty site. The most promising new structures, if any, were also relaxed in r²SCAN, and count where it finds them clearly lower. A still lower one isn't ruled out. Much of the conduction-band bottom lies on La, whose 4f levels r²SCAN misplaces, so the defect's levels are less sure than usual.", "These further numbers aren't settled. States at a charge of +1, −1 and −3 aren't counted, since the whole cell rearranged. If they are counted, then by r²SCAN's own states, at +3, +2, +1, 0, −1 and −3, (+1/−1) lies 1.06 eV above the valence-band top, and (−1/−3) lies 1.59 eV above the valence-band top. The formation energy in mid-gap is then 1.42 eV, under the conditions of growth that favour the defect most.", "The remaining notes are on the crystal's structure and ground state.", "The crystal lies 62 meV per atom above another structure of this formula, in space group P4_1."], "on_the_method": {"known_error": "This sort of defect wasn't checked systematically, but donors' levels deeper than 0.1 eV were 0.4 eV from measured ones on average, and anion vacancies' 0.6 eV; formation energies were 0.5 eV off for Schottky and Frenkel pairs, nearly all in halides, and a like calculation of neutral oxygen vacancies was 0.8 eV off."}}, "run_times": {"this_property": ["Our DFT code, r²SCAN single point (11 atoms, 75 k-points): 8 s on 4 vCPUs (AMD EPYC).", "Our DFT code, HSE06 single point with band energies (11 atoms, 36 k-points, bands at 3 k-points): 42 s on 16 vCPUs (AMD EPYC).", "Our DFT code, r²SCAN single point with band energies (11 atoms, 135 k-points, bands at 4 k-points): 10 s on 4 vCPUs (AMD EPYC).", "Our DFT code, r²SCAN DFPT Γ-point phonons, permittivity and Born charges with their ground state (11 atoms, 75 k-points, further k-points of its own for the field's response): 17 s on 16 vCPUs (AMD EPYC).", "pydefect, finite-size charge corrections, 36 runs: 2 to 3 s each on 4 vCPUs, summing to 74 s.", "Its runs, timed or not, include those on the perfect crystal, and any on an element, but not those behind its hull of competing phases."]}}